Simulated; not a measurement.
{"formula": "Rb2NaGdF6", "space_group": "Fm-3m", "property": "orbital make-up of the electronic states", "method": {"name": "r²SCAN, with Löwdin's projections of the states", "program": "our DFT code", "known_error": "In our tests on 61 crystals, our DFT code and VASP agreed within 0.05 eV on a centre and 1 point on a share nine times in ten, but another choice of orbitals often changes a share by 10 to 60% of itself, and typically moves a centre by 0.1 eV, or by 0.3 for an early metal's d and 0.7 for a metal's p."}, "notes": ["Our DFT code projects the states on free atoms' orbitals, made orthogonal by Löwdin's method, and our own script averages over energy, so counts and shares are approximate.", "A shell's centre is the mean energy of the middle 80% of its filled states, over all its element's atoms, and its marks are the means around their 10% and 90% points. Its count includes its share of the bonds, so a formally empty shell has one too.", "What a shell has below the lowest energy that is counted, as in the 2s bands of N, O and F, is left out, so its count can be short.", "r²SCAN puts Gd's filled 4f states about 3 eV too high, and its empty ones too low.", "Energies are from the valence-band top, and states are counted down to −12 eV, or −17 for Rb 4p. A shell may have gaps between its marks, so its centre is a mean and needn't be a level. Weight in a distant band can pull a mark far out, and the centre too.", "The shares of the highest filled and the lowest empty state are means over any states that are degenerate with them. Those within 0.3 eV can differ, since a flatter band nearby can outweigh that state.", "The rest of the states lies in shells that aren't named, such as most elements' outer s, or in no orbital, as between the atoms. Most metals' empty p shells aren't projected on, so their neighbours' counts and shares take in part of that weight.", "The d shell of Gd is wide enough to take in part of the neighbours' states, so its weight in the filled states can be too high.", "These states are calculated without spin–orbit coupling, which would split Gd 4f and Rb 4p.", "The remaining notes are on the crystal's structure and ground state.", "The gap of a halide in r²SCAN is typically 25 to 35% too narrow, by our tests.", "r²SCAN can choose the wrong magnetic order, or give one to a crystal that really has none."], "caution": "The crystal's structure or ground state is in some doubt; see the notes after the results.", "structure": {"cell": {"a": 8.906}, "sites": [["Rb", "8c", 0.25, 0.25, 0.25], ["Na", "4a", 0, 0, 0], ["Gd", "4b", 0.5, 0.5, 0.5], ["F", "24e", 0.2527, 0, 0]], "relaxed_in": "r²SCAN", "starting_structure": "a calculated one from the Open Quantum Materials Database"}, "values": {"filled_shells": {"Rb 4p": {"electrons_per_atom": 6.0, "centre_eV": -7.9, "lower_mark_eV": -8.0, "upper_mark_eV": -7.8}, "Gd 5d": {"electrons_per_atom": 1.1, "centre_eV": -2.15, "lower_mark_eV": -3.7, "upper_mark_eV": -1.8}, "Gd 4f": {"electrons_per_atom": 7.1, "centre_eV": -0.63, "lower_mark_eV": -1.7, "upper_mark_eV": -0.1}, "F 2p": {"electrons_per_atom": 5.7, "centre_eV": -1.58, "lower_mark_eV": -2.3, "upper_mark_eV": -0.9}}, "shares_within_0.3_eV_of_the_valence_band_top_percent": {"Gd 4f": 65, "F 2p": 34, "the rest": 1}, "shares_within_0.3_eV_of_the_conduction_band_bottom_percent": {"Gd 4f": 99, "F 2p": 1, "the rest": 1}, "shares_of_the_highest_filled_state_percent": {"Gd 4f": 59, "F 2p": 40, "the rest": 1}, "shares_of_the_lowest_empty_state_percent": {"Gd 4f": 99, "the rest": 1}, "other_spins_edge_below_the_valence_band_top_eV": 0.89, "other_spins_edge_above_the_conduction_band_bottom_eV": 0.21, "top_and_bottom_have_opposite_spins": true}, "ground_state": {"method": "r²SCAN", "program": "our DFT code", "energy_above_hull_meV_per_atom": 23, "magnetic_order": "ferromagnetic", "kind_of_order_is_decided_in_this_method": false}, "notes_on_the_results": {"notes": ["The highest energy at which Rb 4p holds most of the states is −7.78 eV, and the next band begins 4.95 eV above that.", "The remaining notes are on the crystal's structure and ground state.", "The magnetic order is undecided, since the lowest states are too close to rank with confidence."]}, "run_times": {"this_property": ["Our DFT code, r²SCAN single point with density of states (10 atoms, 5×5×5 k-mesh, 11×11×11 k-mesh for the density of states, spin-polarised): 18 s on 16 vCPUs (Intel Xeon)."]}}